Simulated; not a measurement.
{"series": "Core levels after a step on amorphous InGaZnO₄ with 6.9 OH per nm²: first M(NMe₂)₄ binds at O–H and loses NMe₂ as HNMe₂; and in this step H₂O replaces the grafted group's NMe₂ with OH, releasing HNMe₂", "what_changes": "the central atom M", "about": "These values are gathered from the members' own records, and the series may have further members that aren't given here. A pair of members is compared in the methods that have both. The methods disagree on it if two put it in opposite orders, each by more than any stated margin, and it's otherwise too close to tell if one is within that margin. Signs are counted likewise. A percentage is null where the mean size is within the margin. Agreement between methods doesn't show that they're right.", "quantities": [{"quantity": "N 1s binding energy from the clean face's vacuum level, in eV", "methods_and_checks": ["Plane-wave PAW DFT in VASP 6.6.1, as the difference of total energies with and without a core hole, corrected on a surface for the hole's periodic images. Each functional takes the same structure, which r²SCAN+rVV10 in our DFT code relaxed, mostly from a learned potential's proposal. Each element's binding energies are tied to one measured line, so the functionals' agreement on their size shows little, and it's their changes between members that test them. The runs have a frozen core, and on our test molecules r²SCAN's 2p shifts of Al, Si, P and S were on average 6 to 7% larger than all-electron PySCF's, by up to 0.6 eV, and some metals' were off by as large a share or more. A small shift whose initial- and final-state parts nearly cancel can be off by a larger one. A member with unlike atoms of an element gives the sort that its note names. Unless the quantity names an element, that atom can be of another element from one member to the next, as the one that binds comes first. Outside metals each face has its own zero, its vacuum level, so a change of binding energy between faces includes that of their potentials, and spectra wouldn't show it as it stands. Members can differ in their site and coverage, and their own records have the known errors."], "members": [{"member": "Hf", "note": "1s of N in C4H13HfN2O, bonded to 2 C and Hf, and to Ga of the surface; its own record has a doubt; its sort is unchecked against measurements", "r²SCAN": 403.6, "HSE06": 403.76, "PBEsol": 403.72}, {"member": "Sn", "note": "1s of N in C4H13N2OSn, bonded to 2 C and Sn, and to Ga of the surface; its sort is unchecked against measurements", "r²SCAN": 403.33, "HSE06": 403.4, "PBEsol": 403.52}, {"member": "Ti", "note": "1s of N in C4H13N2OTi, bonded to 2 C and Ti, and to Ga of the surface; its sort is unchecked against measurements", "r²SCAN": 403.24, "HSE06": 403.36, "PBEsol": 403.36}, {"member": "Zr", "note": "1s of N in C4H13N2OZr, bonded to 2 C and Zr, and to Ga of the surface; its sort is unchecked against measurements", "r²SCAN": 403.51, "HSE06": 403.66, "PBEsol": 403.63}], "agreement": {"margin": 0.1, "all methods": {"on_each_member's_sign": {"agree": 4, "disagree": 0}, "on_each_pair's_order": {"agree": 4, "disagree": 0, "too_close_to_tell": 2}}, "HSE06 against r²SCAN": {"on_each_member's_sign": {"agree": 4, "disagree": 0}, "on_each_pair's_order": {"agree": 4, "disagree": 0, "too_close_to_tell": 2}, "mean_difference": 0.125, "mean_absolute_difference_as_percent_of_the_mean_size": 0.0, "mean_absolute_difference_in_changes_between_members_as_percent_of_their_mean_size": 23.8}, "PBEsol against r²SCAN": {"on_each_member's_sign": {"agree": 4, "disagree": 0}, "on_each_pair's_order": {"agree": 4, "disagree": 0, "too_close_to_tell": 2}, "mean_difference": 0.138, "mean_absolute_difference_as_percent_of_the_mean_size": 0.0, "mean_absolute_difference_in_changes_between_members_as_percent_of_their_mean_size": 16.7}}}, {"quantity": "O 1s binding energy from the clean face's vacuum level, in eV", "methods_and_checks": ["Plane-wave PAW DFT in VASP 6.6.1, as the difference of total energies with and without a core hole, corrected on a surface for the hole's periodic images. Each functional takes the same structure, which r²SCAN+rVV10 in our DFT code relaxed, mostly from a learned potential's proposal. Each element's binding energies are tied to one measured line, so the functionals' agreement on their size shows little, and it's their changes between members that test them. The runs have a frozen core, and on our test molecules r²SCAN's 2p shifts of Al, Si, P and S were on average 6 to 7% larger than all-electron PySCF's, by up to 0.6 eV, and some metals' were off by as large a share or more. A small shift whose initial- and final-state parts nearly cancel can be off by a larger one. A member with unlike atoms of an element gives the sort that its note names. Unless the quantity names an element, that atom can be of another element from one member to the next, as the one that binds comes first. Outside metals each face has its own zero, its vacuum level, so a change of binding energy between faces includes that of their potentials, and spectra wouldn't show it as it stands. Members can differ in their site and coverage, and their own records have the known errors."], "members": [{"member": "Hf", "note": "1s of O in C4H13HfN2O, bonded to H and Hf; its own record has a doubt; its sort is unchecked against measurements", "r²SCAN": 536.13, "HSE06": 536.14, "PBEsol": 536.09}, {"member": "Sn", "note": "1s of O in C4H13N2OSn, bonded to H and Sn; its sort is unchecked against measurements", "r²SCAN": 535.33, "HSE06": 535.32, "PBEsol": 535.35}, {"member": "Ti", "note": "1s of O in C4H13N2OTi, bonded to H and Ti; its sort is unchecked against measurements", "r²SCAN": 535.45, "HSE06": 535.46, "PBEsol": 535.43}, {"member": "Zr", "note": "1s of O in C4H13N2OZr, bonded to H and Zr; its sort is unchecked against measurements", "r²SCAN": 536.02, "HSE06": 536.03, "PBEsol": 535.99}], "agreement": {"margin": 0.1, "all methods": {"on_each_member's_sign": {"agree": 4, "disagree": 0}, "on_each_pair's_order": {"agree": 4, "disagree": 0, "too_close_to_tell": 2}}, "HSE06 against r²SCAN": {"on_each_member's_sign": {"agree": 4, "disagree": 0}, "on_each_pair's_order": {"agree": 6, "disagree": 0}, "mean_difference": 0.005, "mean_absolute_difference_as_percent_of_the_mean_size": 0.0, "mean_absolute_difference_in_changes_between_members_as_percent_of_their_mean_size": 2.0}, "PBEsol against r²SCAN": {"on_each_member's_sign": {"agree": 4, "disagree": 0}, "on_each_pair's_order": {"agree": 4, "disagree": 0, "too_close_to_tell": 2}, "mean_difference": -0.0175, "mean_absolute_difference_as_percent_of_the_mean_size": 0.0, "mean_absolute_difference_in_changes_between_members_as_percent_of_their_mean_size": 6.4}}}, {"quantity": "C 1s binding energy from the clean face's vacuum level, in eV", "methods_and_checks": ["Plane-wave PAW DFT in VASP 6.6.1, as the difference of total energies with and without a core hole, corrected on a surface for the hole's periodic images. Each functional takes the same structure, which r²SCAN+rVV10 in our DFT code relaxed, mostly from a learned potential's proposal. Each element's binding energies are tied to one measured line, so the functionals' agreement on their size shows little, and it's their changes between members that test them. The runs have a frozen core, and on our test molecules r²SCAN's 2p shifts of Al, Si, P and S were on average 6 to 7% larger than all-electron PySCF's, by up to 0.6 eV, and some metals' were off by as large a share or more. A small shift whose initial- and final-state parts nearly cancel can be off by a larger one. A member with unlike atoms of an element gives the sort that its note names. Unless the quantity names an element, that atom can be of another element from one member to the next, as the one that binds comes first. Outside metals each face has its own zero, its vacuum level, so a change of binding energy between faces includes that of their potentials, and spectra wouldn't show it as it stands. Members can differ in their site and coverage, and their own records have the known errors."], "members": [{"member": "Hf", "note": "1s of C in C4H13HfN2O, bonded to 3 H and N; its own record has a doubt; its sort is unchecked against measurements", "r²SCAN": 290.57, "HSE06": 290.64, "PBEsol": 290.5}, {"member": "Sn", "note": "1s of C in C4H13N2OSn, bonded to 3 H and N; the mean of 2 at 289.64 and 2 at 290.16 in r²SCAN; its sort is unchecked against measurements", "r²SCAN": 289.9, "HSE06": 289.92, "PBEsol": 289.91}, {"member": "Ti", "note": "1s of C in C4H13N2OTi, bonded to 3 H and N; its sort is unchecked against measurements", "r²SCAN": 290.48, "HSE06": 290.55, "PBEsol": 290.42}, {"member": "Zr", "note": "1s of C in C4H13N2OZr, bonded to 3 H and N; its sort is unchecked against measurements", "r²SCAN": 290.58, "HSE06": 290.64, "PBEsol": 290.51}], "agreement": {"margin": 0.1, "all methods": {"on_each_member's_sign": {"agree": 4, "disagree": 0}, "on_each_pair's_order": {"agree": 3, "disagree": 0, "too_close_to_tell": 3}}, "HSE06 against r²SCAN": {"on_each_member's_sign": {"agree": 4, "disagree": 0}, "on_each_pair's_order": {"agree": 3, "disagree": 0, "too_close_to_tell": 3}, "mean_difference": 0.055, "mean_absolute_difference_as_percent_of_the_mean_size": 0.0, "mean_absolute_difference_in_changes_between_members_as_percent_of_their_mean_size": 7.5}, "PBEsol against r²SCAN": {"on_each_member's_sign": {"agree": 4, "disagree": 0}, "on_each_pair's_order": {"agree": 3, "disagree": 0, "too_close_to_tell": 3}, "mean_difference": -0.0475, "mean_absolute_difference_as_percent_of_the_mean_size": 0.0, "mean_absolute_difference_in_changes_between_members_as_percent_of_their_mean_size": 11.7}}}, {"quantity": "shift from the substrate's own line, of a surface atom that the species has changed, in eV", "methods_and_checks": ["Plane-wave PAW DFT in VASP 6.6.1, as the difference of total energies with and without a core hole, corrected on a surface for the hole's periodic images. Each functional takes the same structure, which r²SCAN+rVV10 in our DFT code relaxed, mostly from a learned potential's proposal. Each element's binding energies are tied to one measured line, so the functionals' agreement on their size shows little, and it's their changes between members that test them. The runs have a frozen core, and on our test molecules r²SCAN's 2p shifts of Al, Si, P and S were on average 6 to 7% larger than all-electron PySCF's, by up to 0.6 eV, and some metals' were off by as large a share or more. A small shift whose initial- and final-state parts nearly cancel can be off by a larger one. A member with unlike atoms of an element gives the sort that its note names. Unless the quantity names an element, that atom can be of another element from one member to the next, as the one that binds comes first. Outside metals each face has its own zero, its vacuum level, so a change of binding energy between faces includes that of their potentials, and spectra wouldn't show it as it stands. Members can differ in their site and coverage, and their own records have the known errors."], "members": [{"member": "Hf", "note": "1s of surface O bonded to Ga, and to Hf of the species; its own record has a doubt; its sort is unchecked against measurements", "r²SCAN": 0.54, "HSE06": 0.56, "PBEsol": 0.51}, {"member": "Sn", "note": "1s of surface O bonded to Ga and In, and to Sn of the species; its sort is unchecked against measurements", "r²SCAN": 0.36, "HSE06": 0.37, "PBEsol": 0.39}, {"member": "Ti", "note": "1s of surface O bonded to Zn and Ga, and to Ti of the species; its sort is unchecked against measurements", "r²SCAN": 0.07, "HSE06": 0.07, "PBEsol": 0.11}, {"member": "Zr", "note": "1s of surface O bonded to Ga, and to Zr of the species; its sort is unchecked against measurements", "r²SCAN": 0.48, "HSE06": 0.5, "PBEsol": 0.46}], "agreement": {"margin": 0.1, "all methods": {"on_each_member's_sign": {"agree": 3, "disagree": 0, "too_close_to_tell": 1}, "on_each_pair's_order": {"agree": 4, "disagree": 0, "too_close_to_tell": 2}}, "HSE06 against r²SCAN": {"on_each_member's_sign": {"agree": 3, "disagree": 0, "too_close_to_tell": 1}, "on_each_pair's_order": {"agree": 5, "disagree": 0, "too_close_to_tell": 1}, "mean_difference": 0.0125, "mean_absolute_difference_as_percent_of_the_mean_size": 3.4, "mean_absolute_difference_in_changes_between_members_as_percent_of_their_mean_size": 4.6}, "PBEsol against r²SCAN": {"on_each_member's_sign": {"agree": 3, "disagree": 0, "too_close_to_tell": 1}, "on_each_pair's_order": {"agree": 4, "disagree": 0, "too_close_to_tell": 2}, "mean_difference": 0.005, "mean_absolute_difference_as_percent_of_the_mean_size": 8.3, "mean_absolute_difference_in_changes_between_members_as_percent_of_their_mean_size": 17.0}}}]}